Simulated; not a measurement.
{"formula": "C8H6CuN8", "space_group": "C2/c", "property": "electric field gradients and quadrupole couplings", "method": {"name": "r²SCAN+rVV10", "program": "dft", "known_error": "In our tests on 74 crystals, none a known magnet or with a U, 83 quadrupole couplings lay typically 10% from the measured ones, but small ones can be far off, and in four salts with nearly degenerate d orbitals Fe's Mössbauer splittings were mostly 1.6 to 3 times too large."}, "notes": ["The gradients are for atoms at rest. Vzz is the tensor's principal value of largest size. A coupling is the size of eQVzz/h, for the isotope's tabulated quadrupole moment Q (Stone, IAEA, INDC(NDS)-0833, 2021). A site's number counts its element's sites in the structure's order.", "The gradients are those of the magnetic state, whose order, uneven filling of the orbitals or slight distortion can give a site a gradient or an asymmetry that the structure's symmetry forbids. Where it makes a site's atoms differ, the largest is given. An NQR line leaves out the hyperfine field of that order, which would split it.", "Our tests had no ²H, and no ¹⁴N in a molecule. Where water or a CH₃, NH₃ or NH₄ group turns, a measured coupling is an average, and can be far smaller.", "The remaining notes are on the crystal's structure and ground state.", "Without a U, the gap in r²SCAN+rVV10 of a compound with moments on an open d shell can be several times too narrow.", "r²SCAN+rVV10 can choose the wrong magnetic order, or give one to a crystal that really has none."], "caution": "Some of these results are doubtful; see the notes after them.", "values": {"sites": {"Cu": {"Vzz_1e21_V_per_m2": -12.5, "asymmetry": 0.31, "Vzz_axis": "at 90° to its shortest bond (to N)", "isotope": "63Cu", "quadrupole_coupling_size_MHz": 66.5, "highest_NQR_line_MHz": 33.8}, "C1": {"Vzz_1e21_V_per_m2": -3.36, "asymmetry": 0.08}, "C2": {"Vzz_1e21_V_per_m2": -3.39, "asymmetry": 0.04}, "C3": {"Vzz_1e21_V_per_m2": -4.53, "asymmetry": 0.01}, "C4": {"Vzz_1e21_V_per_m2": -3.26, "asymmetry": 0.04}, "N1": {"Vzz_1e21_V_per_m2": -4.73, "asymmetry": 0.22, "isotope": "14N", "quadrupole_coupling_size_MHz": 2.34, "highest_NQR_line_MHz": 1.88}, "N2": {"Vzz_1e21_V_per_m2": 4.97, "asymmetry": 0.59, "isotope": "14N", "quadrupole_coupling_size_MHz": 2.46, "highest_NQR_line_MHz": 2.21}, "N3": {"Vzz_1e21_V_per_m2": -6.63, "asymmetry": 0.85, "isotope": "14N", "quadrupole_coupling_size_MHz": 3.28, "highest_NQR_line_MHz": 3.15}, "N4": {"Vzz_1e21_V_per_m2": -6.23, "asymmetry": 0.87, "isotope": "14N", "quadrupole_coupling_size_MHz": 3.08, "highest_NQR_line_MHz": 2.98}, "H1": {"Vzz_1e21_V_per_m2": 3.2, "asymmetry": 0.08, "isotope": "2H", "quadrupole_coupling_size_MHz": 0.221, "highest_NQR_line_MHz": 0.17}, "H2": {"Vzz_1e21_V_per_m2": 3.4, "asymmetry": 0.08, "isotope": "2H", "quadrupole_coupling_size_MHz": 0.235, "highest_NQR_line_MHz": 0.181}, "H3": {"Vzz_1e21_V_per_m2": 3.63, "asymmetry": 0.07, "isotope": "2H", "quadrupole_coupling_size_MHz": 0.251, "highest_NQR_line_MHz": 0.193}}}, "structure": {"cell": {"a": 12.884, "b": 7.354, "c": 11.743, "beta": 86.58}, "sites": [["Cu", "4a", 0, 0, 0], ["C", "8f", 0.138, 0.2672, 0.3524], ["C", "8f", 0.1615, 0.4603, 0.1876], ["C", "8f", 0.1959, 0.3984, 0.2916], ["C", "8f", 0.2127, 0.0357, 0.6645], ["N", "8f", 0.0534, 0.2255, 0.9191], ["N", "8f", 0.091, 0.1543, 0.401], ["N", "8f", 0.131, 0.5101, 0.1017], ["N", "8f", 0.1363, -0.018, 0.6289], ["H", "8f", 0.0071, 0.3116, 0.5936], ["H", "8f", 0.1035, 0.2936, -0.0322], ["H", "8f", 0.0903, 0.195, 0.8426]], "relaxed_in": "r²SCAN+rVV10", "starting_structure": "a calculated one from the Materials Cloud three-dimensional crystals database, as copied in the data set Massive Atomic Diversity"}, "ground_state": {"method": "r²SCAN+rVV10", "program": "dft", "energy_above_hull_meV_per_atom": 328, "magnetic_order": "ferromagnetic", "kind_of_order_is_decided_in_this_method": false}, "notes_on_the_results": {"notes": ["By Löwdin's projections, Cu's d orbitals hold 9.27 electrons, and dxy + dx²−y² − (dxz + dyz)/2 − dz² is −0.58, with z along the axis of Vzz. These counts move charge from anions to cations, so they compare only between sites with like neighbours, and to about 0.03 electron. A positive imbalance makes Vzz more positive, but uneven p orbitals, which aren't counted, often outweigh it.", "Where the asymmetry is near 1, Vzz's sign and axis say little.", "The remaining notes are on the crystal's structure and ground state.", "The crystal's relaxation moved far from the starting structure.", "The magnetic order is undecided, since the lowest states are too close to rank with confidence."]}, "run_times": {"this_property": ["r²SCAN+rVV10 single point with electric field gradients (46 atoms, 75 k-points, spin-polarised): 63 s on 16 vCPUs (AMD EPYC).", "r²SCAN+rVV10 single point (46 atoms, 75 k-points, spin-polarised): 62 s on 16 vCPUs (AMD EPYC).", "Together these used 33 vCPU-minutes."]}}